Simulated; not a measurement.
{"reaction": "[Ru(H₂O)₆]³⁺ + C₃H₂O₄²⁻ ⇌ [Ru(C₃H₂O₄)(H₂O)₄]⁺ + 2 H₂O", "what": "Binding of C₃H₂O₄²⁻, to give Ru(III) with 1 × malonate, at a net charge of +1", "ligand": {"name": "malonate", "as_a_neutral_molecule": "C₃H₄O₄", "SMILES_without_its_movable_protons,_and_with_its_donors_numbered": "[O-:1]C(=[O:2])CC([O-:3])=[O:4]"}, "about": "An equilibrium in water at 25 °C and infinite dilution, of the sort that decides what wet etches, cleans and polishes dissolve and keep in solution. A complex here has one central atom, and is given in its lowest form found, with whatever number of bound waters that has. Ions and ligands are crossed to fill series, so many of these species would really precipitate, polymerise or react further, or form too slowly to be seen, and none of that is considered.", "series": ["Binding of C₃H₂O₄²⁻, to give M(III) with 1 × malonate, at a net charge of +1", "Binding of L, with a charge of −2, to give Ru(III) with 1 × L, at a net charge of +1", "Binding of C₃H₂O₄²⁻, to give Ru(III) with n × malonate, at a net charge of +3 − 2n"], "method": {"solvent": "There are two models of the water, both inside a continuum. The fuller one gives each solute 12 explicit outer waters, beyond any that are bound to its centre. The other has no outer waters. The continuum has no hydrogen bonds, and hydrates small or highly charged ions too weakly, so without outer waters a reaction that neutralises charge is often too favourable by many powers of ten.", "structures": "The learned potential OrbMol-v2, with a cheap continuum and corrections from DFT, searched the number of bound waters, the donors, the protons' places, the shape and the conformation. The lowest forms were then relaxed in B3LYP-D4 by PySCF, in C-PCM water with SMD's radii, with def2-SVP on H to F, def2-TZVP on heavier atoms (less the main groups' f functions), and diffuse functions on N, chalcogens and halogens. They were ranked by their free energy in ωB97M-V, the main method, less 8 kJ/mol for each bound water, which is our estimate of its gain from outer waters. The lowest was given outer waters, as were any close second and any likely form with one or two more bound waters, which may last only among outer ones. The lowest of those was then taken, by that method and the potential's vibrations, or by DFT's own where those were in doubt. It's used in every method. The model with no outer waters uses the form from which that cluster was begun, which needn't be its own lowest. Except under its clusters, a species is described below as it is with no outer waters.", "outer_waters": "The learned potential searched about 250 arrangements of the outer waters on that form, and B3LYP-D4 relaxed the whole of the likeliest cluster in which the solute keeps its protons and ligands. Its vibrations are from one-sided differences of DFT's forces, less the potential's estimate of their anharmonic error. A solute X has the chemical potential of X(H₂O)₁₂, less that of (H₂O)₁₂ at a twelfth of the liquid's concentration. One minimum so stands for the liquid's many arrangements. Bound waters may come off as it relaxes, which leaves more than 12 outer ones, and those further ones are subtracted at water's own chemical potential. The solute's conformation isn't searched again among the waters, so it may keep an inner hydrogen bond that they would really open. A free ligand, or an ion with only water's ligands, usually has the mean of two or three independent searches. Any CCSD(T) value with outer waters is ωB97M-V's, plus what CCSD(T) changes in the reaction without them, in which each proton is for this counted as H₃O⁺ less H₂O. There is none if a species has another form among the waters.", "free_energies": "All methods share the terms for nuclear motion: a rigid rotor with B3LYP-D4's unscaled harmonic vibrations, from differences of its forces, with Grimme's free-rotor entropy for modes under about 100 cm⁻¹. Small imaginary wavenumbers, which waters' nearly free turns often give, count as real. The terms include the spin's multiplicity and the symmetry number, which for a complex and its clusters is that of its donors on the nearest ideal polyhedron, halved if it's chiral and its ligand isn't. A linear complex has the whole molecule's, if that is larger. Other forms, conformers and orbital degeneracy aren't counted. Solutes are at 1 mol/L, and water is the pure liquid.", "energies": "Final energies are single points by PySCF, in the def2-TZVPD basis with density fitting, in SMD's continuum of water at 25 °C, with SMD18's radii for Br and I and at least 2 Å for each metal. Elements past Kr have def2's scalar-relativistic core potentials, and there is no other relativity, no spin–orbit coupling and no counterpoise correction. The second continuum is C-PCM, with 1.2 times the van der Waals radii (1.32 Å for H, and at least 2.4 Å for metals) and no surface tensions. The values in a vacuum are on the same structures. There most ions with two or more negative charges don't bind their last electrons, which only the basis holds in. Open shells are unrestricted. Several fillings of the centre's open shell were tried where its levels lie close.", "water": "With outer waters, a water molecule's chemical potential is the step from (H₂O)₁₂ to (H₂O)₁₃, by the means of about 16 searches of each. Without them, it's that of one molecule in the continuum, at 55.34 mol/L.", "properties": "Charges, spins and Wiberg's bond orders are of ωB97M-V's orbitals in SMD, in intrinsic atomic orbitals that are built on the free atoms' Hartree–Fock orbitals. The frontier levels are that calculation's too, where the lowest empty one is often a diffuse state, and the dipole is about the centre of mass.", "tests": "Of 464 species that were searched again with twice the starts, 13 came out over 14 kJ/mol lower with outer waters, which is 2.5 powers of ten in a constant, and 13 as much higher. The largest fall was 25 kJ/mol. Of 925 searches of outer waters on ions that had several, 1 ended over 25 kJ/mol above their middle one, or the lower of two. Such a stray is left out, but wouldn't be noticed in a complex with a ligand, which nearly always has only one. In 189 reactions with no outer waters, ωB97M-V/def2-QZVPPD was 2.9 kJ/mol from the main method on average (4.2% of their free energies' mean size). In 189 reactions with no outer waters, ωB97M-V by Psi4 was 0.9 kJ/mol from the main method on average (1.3% of their free energies' mean size).", "runs": "The runs below include those on rival forms, whose warnings needn't apply to the forms that are used."}, "results": [{"model": "with 12 outer waters", "equation": "[Ru(H₂O)₆]³⁺ + C₃H₂O₄²⁻ ⇌ [Ru(C₃H₂O₄)(H₂O)₄]⁺ + 2 H₂O", "known_error": "Against 553 binding constants that were measured, or follow from measured constants, ωB97M-V's values with 12 outer waters were 2.5 powers of ten off on average (50% of their mean size), with a mean error of +1.8. The other methods' average misses were: PBE0-D3(BJ) 3.3, r²SCAN-D4 2.9, CCSD(T) 2.5 (on 131). Between like-charged cases that differ only in the ion or the ligand, the 2741 changes were off by 67% of their measured mean size, and 92% of the 1754 of a power of ten or more had the right sign. Within one oxidation state, the 2708 changes were off by 67% of their measured mean size, and 92% of the 1736 of a power of ten or more had the right sign. The check of ωB97M-V, whose marks were 2 powers of ten, 50% and 85%, was missed. For the 172 with a ligand that we class, like this one, as binding by two donors, the mean error was +2.3, with a standard deviation of 1.8. For the 22 with this case's charges, the mean error was +1.6, with a standard deviation of 1.7. For the 6 with this ligand, the mean error was +1.2, with a standard deviation of 2.1. Too few have this ion to give an error for those.", "scatter": "Independent searches of one solute's outer waters scatter by about 6 kJ/mol, which here is a standard deviation of about 1.3 in the value.", "log₁₀ K of binding": {"ωB97M-V": 12.9, "PBE0-D3(BJ)": 14.3, "r²SCAN-D4": 14.5}, "agreement": "The 3 methods agree in sign, and span 1.6, or 12% of ωB97M-V's value. They share the structures and the model of the water, whose errors aren't in that spread."}, {"model": "with no outer waters", "equation": "[Ru(H₂O)₆]³⁺ + C₃H₂O₄²⁻ ⇌ [Ru(C₃H₂O₄)(H₂O)₄]⁺ + 2 H₂O", "known_error": "Against 553 binding constants that were measured, or follow from measured constants, ωB97M-V's values with no outer waters were 9.3 powers of ten off on average (185% of their mean size), with a mean error of +9.3. The other methods' average misses were: PBE0-D3(BJ) 10.0, r²SCAN-D4 10.1, LC-ωPBE-D3(BJ) 10.4, CCSD(T) 9.1 (on 188). Between like-charged cases that differ only in the ion or the ligand, the 2741 changes were off by 121% of their measured mean size, and 93% of the 1754 of a power of ten or more had the right sign. Within one oxidation state, the 2708 changes were off by 120% of their measured mean size, and 93% of the 1736 of a power of ten or more had the right sign. The check of ωB97M-V, whose marks were 2 powers of ten, 50% and 85%, was missed. For the 172 with a ligand that we class, like this one, as binding by two donors, the mean error was +9.8, with a standard deviation of 4.6. For the 22 with this case's charges, the mean error was +14.4, with a standard deviation of 6.3. For the 6 with this ligand, the mean error was +11.8, with a standard deviation of 3.9. Too few have this ion to give an error for those.", "log₁₀ K of binding": {"ωB97M-V": 26.9, "PBE0-D3(BJ)": 28.0, "r²SCAN-D4": 29.0, "LC-ωPBE-D3(BJ)": 27.1}, "agreement": "The 4 methods agree in sign, and span 2.1, or 8% of ωB97M-V's value. They share the structures and the model of the water, whose errors aren't in that spread.", "in_another_continuum": {"ωB97M-V in C-PCM": 41.6}}], "free_energy's_parts_kJ_per_mol": {"ωB97M-V energy in a vacuum": -2441.0, "ωB97M-V SMD solvation": 2306.5, "B3LYP-D4 nuclear motion, with spin and symmetry": -18.9, "total with no outer waters": -153.4, "ωB97M-V change to the model with outer waters": 80.0, "total with 12 outer waters": -73.4}, "species": [{"species": "[Ru(H₂O)₆]³⁺", "spin": "doublet", "spins_tried": ["doublet"], "ωB97M-V_⟨S²⟩": 0.752, "coordination_number": 6, "shape": "octahedral", "bonds_to_the_centre": [{"donor": "H₂O", "B3LYP-D4_lengths_Å": [2.025, 2.026, 2.033, 2.034, 2.084, 2.084], "ωB97M-V_bond_orders": [0.41, 0.41, 0.41, 0.41, 0.35, 0.35]}], "ωB97M-V_charges_e": {"Ru": 1.47, "H₂O, on average": 0.26}, "ωB97M-V_spin_on_the_centre": 0.92, "most_positive_proton": {"on": "O", "ωB97M-V_charge_e": 0.459, "B3LYP-D4_bond_length_Å": 0.975}, "ωB97M-V_levels_eV": {"highest filled": -10.667, "lowest empty": -1.834}, "ωB97M-V_dipole_D": 0.03, "ωB97M-V_SMD_solvation_energy_kJ_per_mol": -1990.6, "B3LYP-D4_zero_point_energy_kJ_per_mol": 409.2, "symmetry_number": 24, "searched": {"relaxations by the learned potential": 396, "constitutions ranked by DFT": 6, "forms that DFT began to relax": 10}, "its_clusters_with_outer_waters": [{"hydrogen_bonds_given_to_the_outer_waters": 12, "hydrogen_bonds_taken_from_them": 2, "ωB97M-V_charge_on_them_e": 0.99, "B3LYP-D4_bonds_to_the_centre_Å": {"H₂O": [2.018, 2.02, 2.039, 2.05, 2.105, 2.11]}, "ωB97M-V_chemical_potential_less_that_with_no_outer_waters_kJ_per_mol": -108.7}, {"hydrogen_bonds_given_to_the_outer_waters": 12, "hydrogen_bonds_taken_from_them": 2, "ωB97M-V_charge_on_them_e": 0.98, "B3LYP-D4_bonds_to_the_centre_Å": {"H₂O": [2.026, 2.027, 2.041, 2.057, 2.096, 2.103]}, "ωB97M-V_chemical_potential_less_that_with_no_outer_waters_kJ_per_mol": -104.3}, {"hydrogen_bonds_given_to_the_outer_waters": 12, "hydrogen_bonds_taken_from_them": 2, "ωB97M-V_charge_on_them_e": 1.02, "B3LYP-D4_bonds_to_the_centre_Å": {"H₂O": [2.021, 2.027, 2.031, 2.058, 2.094, 2.121]}, "ωB97M-V_chemical_potential_less_that_with_no_outer_waters_kJ_per_mol": -104.6}]}, {"species": "C₃H₂O₄²⁻", "spin": "singlet", "ωB97M-V_most_negative_donor's_charge_e": -0.79, "ωB97M-V_levels_eV": {"highest filled": -9.178, "lowest empty": 1.145}, "ωB97M-V_dipole_D": 4.65, "ωB97M-V_SMD_solvation_energy_kJ_per_mol": -908.0, "B3LYP-D4_zero_point_energy_kJ_per_mol": 134.9, "symmetry_number": 1, "searched": {"relaxations by the learned potential": 176, "constitutions ranked by DFT": 1, "forms that DFT began to relax": 2}, "its_clusters_with_outer_waters": [{"hydrogen_bonds_given_to_the_outer_waters": 0, "hydrogen_bonds_taken_from_them": 9, "ωB97M-V_charge_on_them_e": -0.65, "ωB97M-V_chemical_potential_less_that_with_no_outer_waters_kJ_per_mol": -29.5}, {"hydrogen_bonds_given_to_the_outer_waters": 0, "hydrogen_bonds_taken_from_them": 9, "ωB97M-V_charge_on_them_e": -0.65, "ωB97M-V_chemical_potential_less_that_with_no_outer_waters_kJ_per_mol": -34.2}, {"hydrogen_bonds_given_to_the_outer_waters": 0, "hydrogen_bonds_taken_from_them": 9, "ωB97M-V_charge_on_them_e": -0.63, "ωB97M-V_chemical_potential_less_that_with_no_outer_waters_kJ_per_mol": -34.3}]}, {"species": "[Ru(C₃H₂O₄)(H₂O)₄]⁺", "spin": "doublet", "spins_tried": ["doublet"], "ωB97M-V_⟨S²⟩": 0.753, "coordination_number": 6, "shape": "octahedral", "opposite_each_other": ["H₂O and H₂O", "H₂O and carboxyl O of C₃H₂O₄", "H₂O and carboxyl O of C₃H₂O₄"], "bonds_to_the_centre": [{"donor": "carboxyl O of C₃H₂O₄", "B3LYP-D4_lengths_Å": [1.97, 2.023], "ωB97M-V_bond_orders": [0.55, 0.45]}, {"donor": "H₂O", "B3LYP-D4_lengths_Å": [2.045, 2.053, 2.083, 2.125], "ωB97M-V_bond_orders": [0.38, 0.38, 0.32, 0.29]}], "ωB97M-V_charges_e": {"Ru": 1.39, "C₃H₂O₄": -1.29, "H₂O, on average": 0.22}, "ωB97M-V_spin_on_the_centre": 0.92, "most_positive_proton": {"on": "O", "ωB97M-V_charge_e": 0.453, "B3LYP-D4_bond_length_Å": 0.974}, "ωB97M-V_levels_eV": {"highest filled": -9.666, "lowest empty": -1.227}, "ωB97M-V_dipole_D": 25.05, "ωB97M-V_SMD_solvation_energy_kJ_per_mol": -530.4, "B3LYP-D4_zero_point_energy_kJ_per_mol": 414.6, "symmetry_number": 2, "searched": {"relaxations by the learned potential": 880, "constitutions ranked by DFT": 72, "forms that DFT began to relax": 22}, "other_forms": [{"form": "[Ru(C₃H₃O₄)(OH)(H₂O)₄]⁺", "spin": "doublet", "shape": "octahedral", "donors": {"carboxyl O of C₃H₃O₄": 1, "H₂O": 4, "OH": 1}, "the_ligands'_movable_protons_are_on": {"carboxyl O": 1}, "free_energy_above_it_with_no_outer_waters_kJ_per_mol": {"ωB97M-V": 10.4, "PBE0-D3(BJ)": 10.6, "r²SCAN-D4": 6.2, "LC-ωPBE-D3(BJ)": 17.7}}], "B3LYP-D4_harmonic_wavenumbers_cm⁻¹": "56 69 100 116 130 138 146 166 171 179 189 201 213 236 261 284 338 362 390 400 426 437 468 474 484 524 532 579 582 647 741 756 760 770 813 833 948 968 982 1172 1293 1306 1385 1410 1590 1594 1598 1607 1638 1674 3056 3167 3696 3700 3711 3719 3776 3777 3789 3790", "B3LYP-D4_atoms_Å": "Ru 0.000 0.000 0.000; O -0.284 1.929 -0.538; C -0.503 2.340 -1.747; O -0.772 3.521 -1.990; C -0.365 1.344 -2.896; C -1.036 -0.011 -2.743; O -0.837 -0.695 -1.642; O -1.711 -0.482 -3.655; H -0.718 1.812 -3.821; H 0.716 1.147 -3.009; O 0.814 0.668 1.797; O 0.228 -1.997 0.692; O 1.864 -0.015 -0.841; O -1.864 0.028 0.862; H 1.383 1.457 1.753; H 2.199 0.839 -1.170; H -1.937 -0.349 1.756; H 1.121 -2.217 1.009; H 2.576 -0.424 -0.317; H -2.306 0.897 0.876; H 1.272 0.015 2.355; H 0.020 -2.664 0.014", "forms_compared_with_outer_waters": {"about": "Each is from its own search, and as DFT left it. Their free energies are by ωB97M-V and the learned potential's vibrations, and are unsure by about 10 kJ/mol. ", "forms": [{"form": "[Ru(C₃H₂O₄)(H₂O)₄]⁺", "spin": "doublet", "shape": "octahedral", "donors": {"carboxyl O of C₃H₂O₄": 2, "H₂O": 4}, "free_energy_kJ_per_mol": 0}, {"form": "[Ru(C₃H₃O₄)(OH)(H₂O)₄]⁺", "spin": "doublet", "shape": "octahedral", "donors": {"carboxyl O of C₃H₃O₄": 1, "H₂O": 4, "OH": 1}, "the_ligands'_movable_protons_are_on": {"carboxyl O": 1}, "free_energy_kJ_per_mol": 40}]}, "its_clusters_with_outer_waters": [{"hydrogen_bonds_given_to_the_outer_waters": 8, "hydrogen_bonds_taken_from_them": 4, "ωB97M-V_charge_on_them_e": 0.52, "B3LYP-D4_bonds_to_the_centre_Å": {"carboxyl O of C₃H₂O₄": [1.991, 2.029], "H₂O": [2.039, 2.042, 2.069, 2.132]}, "ωB97M-V_chemical_potential_less_that_with_no_outer_waters_kJ_per_mol": -76.7}], "the_first_cluster's_B3LYP-D4_atoms_Å": "Ru 0.000 0.000 0.000; O -0.153 2.012 -0.213; C -0.327 2.648 -1.309; O -0.519 3.881 -1.312; C -0.241 1.898 -2.631; C -0.947 0.555 -2.735; O -0.815 -0.321 -1.788; O -1.593 0.281 -3.756; H -0.582 2.545 -3.445; H 0.833 1.691 -2.794; O 0.837 0.329 1.863; O 0.079 -2.107 0.314; O 1.873 -0.012 -0.812; O -1.854 0.072 0.845; H 1.137 1.283 1.991; H 2.403 0.818 -0.585; H -2.038 -0.720 1.429; H 1.013 -2.423 0.261; H 2.394 -0.814 -0.551; H -2.006 0.910 1.382; H 1.608 -0.257 2.123; H -0.441 -2.618 -0.377; O -0.540 -0.558 4.159; H -0.936 0.115 4.733; H -0.143 -0.075 3.401; O 3.078 2.216 -0.167; H 2.636 2.496 0.673; H 4.021 2.145 0.045; O 2.836 -1.234 2.671; H 2.445 -1.672 3.476; H 3.615 -0.746 2.979; O -2.219 -2.420 -3.760; H -2.049 -1.445 -3.764; H -3.176 -2.510 -3.883; O -1.408 -3.496 -1.374; H -1.689 -3.095 -2.237; H -1.034 -4.361 -1.603; O 1.641 2.814 2.096; H 2.051 3.068 2.958; H 0.899 3.441 1.928; O -1.928 -2.132 2.338; H -1.156 -2.411 1.806; H -1.530 -1.693 3.122; O -0.572 4.355 1.427; H -0.744 5.279 1.664; H -0.569 4.312 0.437; O -2.208 2.267 2.278; H -1.641 3.024 1.991; H -1.940 2.087 3.193; O 1.548 -2.232 4.809; H 0.742 -1.674 4.689; H 1.242 -3.147 4.709; O 2.785 3.468 4.500; H 2.622 2.790 5.175; H 3.752 3.535 4.451; O 2.781 -2.318 0.211; H 3.431 -2.989 -0.045; H 2.970 -2.061 1.147"}], "run_times": ["a search by a learned potential (OrbMol-v2, with a cheap continuum), with single points by B3LYP-D4 in C-PCM water in PySCF, 4 runs (3 to 19 atoms): 18 to 195 s each on 8 vCPUs (AMD EPYC).", "relaxation of the likeliest forms by B3LYP-D4 in C-PCM water, in PySCF, 2 runs (19 atoms): 747 to 863 s each on 8 vCPUs (AMD EPYC).", "a search by a learned potential (OrbMol-v2, with a cheap continuum), with single points and forces by B3LYP-D4 in C-PCM water in PySCF (19 atoms): 160 s on 8 vCPUs (Intel Xeon).", "relaxation of the likeliest forms by B3LYP-D4 in C-PCM water, in PySCF, 2 runs (3 to 9 atoms): 17 to 71 s each on 4 vCPUs (AMD EPYC).", "vibrations by B3LYP-D4 in C-PCM water, in PySCF, 2 runs (3 to 9 atoms): 5 to 139 s each on 4 vCPUs (AMD EPYC).", "def2-TZVPD single points in PySCF, in four functionals in SMD water, and in ωB97M-V also in C-PCM and a vacuum, 15 runs (3 to 25 atoms): 11 to 2,177 s each on 4 vCPUs (AMD EPYC, Intel Xeon).", "vibrations by B3LYP-D4 in C-PCM water, in PySCF, 3 runs (19 to 25 atoms): 388 to 1,257 s each on 16 vCPUs (AMD EPYC).", "a search of outer waters by a learned potential (OrbMol-v2, with a cheap continuum), 8 runs (45 to 61 atoms): 724 to 1,464 s each on 32 vCPUs (AMD EPYC, Intel Xeon).", "relaxation with outer waters by B3LYP-D4 in C-PCM water, in PySCF, 6 runs (45 to 55 atoms): 764 to 1,447 s each on 16 vCPUs (AMD EPYC, Intel Xeon).", "vibrations with outer waters by B3LYP-D4 in C-PCM water, in PySCF, 16 runs (45 to 58 atoms): 1,426 to 2,176 s each on 32 vCPUs (AMD EPYC).", "def2-TZVPD single points in PySCF, in three functionals in SMD water, 6 runs (45 to 55 atoms): 601 to 2,246 s each on 16 vCPUs (AMD EPYC).", "a search by a learned potential (OrbMol-v2, with a cheap continuum), with single points by B3LYP-D4 in C-PCM water in PySCF, 2 runs (25 atoms): 477 to 1,448 s each on 16 vCPUs (AMD EPYC).", "relaxation of the likeliest forms by B3LYP-D4 in C-PCM water, in PySCF, 3 runs (25 atoms): 1,233 to 9,097 s each on 16 vCPUs (AMD EPYC).", "a search by a learned potential (OrbMol-v2, with a cheap continuum), with single points and forces by B3LYP-D4 in C-PCM water in PySCF, 2 runs (25 to 28 atoms): 895 to 1,009 s each on 16 vCPUs (AMD EPYC).", "relaxation with outer waters by B3LYP-D4 in C-PCM water, in PySCF, 2 runs (58 to 61 atoms): 1,500 to 1,853 s each on 32 vCPUs (AMD EPYC).", "def2-TZVPD single points in PySCF, in three functionals in SMD water, 2 runs (58 to 61 atoms): 1,259 to 1,438 s each on 32 vCPUs (AMD EPYC)."]}